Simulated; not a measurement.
{"formula": "Sr2NiCu3Sn4", "space_group": "P-4m2", "property": "Bader charges", "method": {"name": "r²SCAN, with Bader's analysis of the density", "program": "our DFT code", "known_error": "In our tests on over 100 crystals, our DFT code's and VASP's mean charges of an element differed by 0.01 e in the median, and by about 0.3 e at most, in perchlorates, where our DFT code's match a calculation with all the electrons."}, "notes": ["Sites are numbered by element in the order of the structure's list, and are given only where an element's atoms differ by 0.05 e or more.", "A Bader charge is not an oxidation state: in a salt it's usually smaller, and in an alloy it also counts how the atoms share the space.", "Our own script averages the atoms' charges, and gives any maximum of the density on a bond between two like atoms of a non-metal or metalloid to those atoms.", "Electrons between the atoms, as in an electride, count as an atom's unless the density has a maximum there.", "The values leave out spin–orbit coupling."], "values": {"mean_charges_e": {"Sr": 1.39, "Ni": -0.46, "Cu": -0.43, "Sn": -0.26}, "charges_of_unlike_sites_e": {"Cu1": -0.35, "Cu2": -0.46, "Sn1": -0.2, "Sn2": -0.21, "Sn3": -0.31}, "mean_basin_volumes_Å3": {"Sr": 19.3, "Ni": 17.9, "Cu": 18.4, "Sn": 26.6}}, "structure": {"cell": {"a": 4.527, "c": 10.655}, "sites": [["Sr", "2g", 0, 0.5, 0.24], ["Ni", "1a", 0, 0, 0], ["Cu", "1b", 0.5, 0.5, 0], ["Cu", "2g", 0, 0.5, 0.6368], ["Sn", "1c", 0.5, 0.5, 0.5], ["Sn", "1d", 0, 0, 0.5], ["Sn", "2g", 0, 0.5, 0.8834]], "relaxed_in": "r²SCAN", "starting_structure": "a calculated one from the Alexandria database"}, "ground_state": {"method": "r²SCAN", "program": "our DFT code", "energy_above_hull_meV_per_atom": 37, "magnetic_order": "none"}, "run_times": {"this_property": ["Our DFT code, r²SCAN single point with Bader charges (10 atoms, 384 k-points): 56 s on 4 vCPUs (AMD EPYC)."]}}